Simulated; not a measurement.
{"formula": "Rb2CaCe2S6", "space_group": "C2/m", "property": "relaxed structure and formation energy", "method": {"name": "r²SCAN+rVV10", "program": "dft", "known_error": "On compounds with a large volume per atom in our tests, it missed measured formation enthalpies by 0.06 eV per atom and volumes by 1.7% on average. Its competing phases and elements may have used any of our builds. Put on one zero, their energies agreed within 0.13 meV per atom in nine of ten, but about one magnetic run in fifty ended in another state."}, "notes": ["A learned potential took the relaxation's first steps, and DFT finished it. No distortion of lower symmetry was looked for, except any that an order of spins or orbitals brings, so the crystal may be unstable against one.", "The hull is built from a list of measured and predicted phases of these elements, in the same method. Most of those were relaxed by a learned potential and then loosely by DFT, which in a few left the potential's cell as it was.", "A label such as S1 counts that element's sites, in the structure's order.", "The formation energy is relative to bcc Rb, fcc Ca, fcc Ce and orthorhombic S₈.", "Our list of phases has no other structure of this formula, so none was compared.", "r²SCAN leaves the 4f electron of trivalent Ce at the Fermi level, which can make an insulator a metal. A partly filled 4f shell has several states in r²SCAN, and a calculation can end in one that is up to 0.1 eV per atom above the lowest.", "The gap in r²SCAN+rVV10 is typically 20 to 30% too narrow, by our tests."], "caution": "Some of these results are doubtful; see the notes after them.", "structure": {"cell": {"a": 7.063, "b": 12.294, "c": 8.006, "beta": 106.36}, "sites": [["Rb", "4g", 0, 0.1619, 0], ["Ca", "2c", 0, 0, 0.5], ["Ce", "4h", 0, 0.3343, 0.5], ["S", "4i", 0.2838, 0, 0.3108], ["S", "8j", 0.2323, 0.1747, 0.6887]], "relaxed_in": "r²SCAN+rVV10", "before_relaxation": {"source": "a calculated one from the Alexandria database", "space_group": "C2/m", "cell": {"a": 7.123, "b": 12.427, "c": 8.103, "beta": 106.36}, "sites": [["Rb", "4g", 0, 0.1626, 0], ["Ca", "2c", 0, 0, 0.5], ["Ce", "4h", 0, 0.3346, 0.5], ["S", "4i", 0.2847, 0, 0.314], ["S", "8j", 0.2315, 0.1755, 0.6853]]}}, "values": {"formation_energy_eV_per_atom": -1.989, "energy_above_hull_meV_per_atom": 46, "cohesive_energy_eV_per_atom": 4.81, "band_gap_eV": 1.51, "gap_is_direct": false, "least_direct_gap_eV": 1.53, "density_g_per_cm3": 3.4, "volume_Å3_per_atom": 30.32, "magnetic_order": "none", "dimensions_of_bonding": 3, "is_polar": false, "nearest_neighbours_Å": {"Ce–S": 2.73, "Ca–S": 2.83, "Rb–S": 3.34}, "neighbours": {"Rb": "6 S (2 at 3.34, 2 at 3.35 and 2 at 3.37 Å)", "Ca": "6 S (2 at 2.83 and 4 at 2.86 Å) [CaS₆ octahedron, angles 83 to 97°]", "Ce": "6 S (4 at 2.73 and 2 at 2.74 Å) [CeS₆ octahedron, angles 83 to 95°]", "S1": "2 Ce at 2.73 Å, 1 Ca at 2.83 Å and 2 Rb at 3.37 Å", "S2": "2 Ce at 2.73 and 2.74 Å, 1 Ca at 2.86 Å and 2 Rb at 3.34 and 3.35 Å"}, "shortest_distances_of_other_pairs_Å": {"Rb–Rb": 3.98}, "lowest_mixture_of_other_formulas": [{"formula": "Rb4CaCe3S8", "space_group": "R-3m", "share_of_atoms": 0.615, "formation_energy_eV_per_atom": -2.073, "structure_is_from": "Alexandria"}, {"formula": "RbCe2S6", "space_group": "Immm", "share_of_atoms": 0.252, "formation_energy_eV_per_atom": -1.725, "structure_is_by_analogy": true}, {"formula": "CaS", "space_group": "Fm-3m", "share_of_atoms": 0.105, "formation_energy_eV_per_atom": -2.485, "structure_is_from": "the Materials Project"}, {"formula": "Ce3S5", "space_group": "Pnma", "share_of_atoms": 0.028, "formation_energy_eV_per_atom": -2.321, "structure_is_by_analogy": true}], "energy_above_that_mixture_meV_per_atom": 46}, "notes_on_the_results": {"notes": ["Through its 6 S, Ca shares edges with 6 Ce. Through its 6 S, Ce shares edges with 3 Ca and 3 Ce. That count leaves out Rb.", "No moments survive from a start with parallel spins.", "The band gap is indirect, from the zone-boundary point k = (0.5, 0.5, 0) to the zone-boundary point k = (0, 0, 0.5). The least direct gap lies at the zone-boundary point k = (0.5, 0.5, 0). Here k is in the reciprocal axes of the conventional cell.", "Its Ce comes out tetravalent, with no moment, which is doubtful in a compound without N, O, F or Cl: in our tests Ce was trivalent in all 30 such compounds that had a gap and a measured structure, though most of their formulas ask for that. So the real crystal, if it exists, may have moments on Ce, and then a narrower gap or none, whatever the method's usual error."]}, "run_times": {"relaxation_and_ground_state": ["The learned potential PET-MAD, first guess at the structure, which DFT may not use (11 atoms): 11 s on 4 vCPUs (AMD EPYC).", "r²SCAN+rVV10 single point (11 atoms, 30 k-points, spin-polarised): 20 s on 4 vCPUs (Intel Xeon).", "r²SCAN+rVV10 single point (11 atoms, 108 k-points): 8 s on 16 vCPUs (AMD EPYC).", "r²SCAN+rVV10 relaxation (11 atoms, 30 k-points, 5 steps): 8 s on 16 vCPUs (AMD EPYC).", "r²SCAN+rVV10 single point with band energies, 2 runs (11 atoms, 30 k-points): 5 s (bands at 38 k-points) and 6 s (bands at 77 k-points) on 16 vCPUs (AMD EPYC).", "Together these used 9.3 vCPU-minutes."]}}